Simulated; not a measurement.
{"formula": "Ho5Ge3C", "space_group": "P6_3/mcm", "property": "electric field gradients and quadrupole couplings", "method": {"name": "r²SCAN", "program": "our DFT code", "known_error": "In our tests on 74 crystals, 83 quadrupole couplings of various elements lay typically 10% from the measured ones, and within 25% four times in five, though small ones can be far off."}, "notes": ["The gradients are for atoms at rest. Vzz is the tensor's principal value of largest size. A coupling is the size of eQVzz/h, for the isotope's tabulated quadrupole moment Q (Stone, IAEA, INDC(NDS)-0833, 2021). A site's number counts its element's sites in the structure's order.", "In our tests on five metals of lanthanides with 4f in the core, each relaxed in both codes, our DFT code's and VASP's gradients at atoms other than the lanthanide and Pt differed by up to a quarter, and small ones and their asymmetries by more.", "Any hyperfine field from the 4f moments of Ho is left out.", "The remaining notes are on the crystal's structure and ground state.", "Ho is calculated as trivalent, with its 4f electrons held in the core, so their moment and levels are left out. Its PAW file is pslibrary's, regenerated with an added f projector that was set by agreement with VASP."], "caution": "Some of these results are doubtful; see the notes after them.", "structure": {"cell": {"a": 8.404, "c": 6.45}, "sites": [["Ho", "4d", "1/3", "2/3", 0], ["Ho", "6g", 0.2201, 0, 0.25], ["Ge", "6g", 0.5895, 0, 0.25], ["C", "2b", 0, 0, 0]], "relaxed_in": "r²SCAN", "starting_structure": "a calculated one from the Materials Project"}, "values": {"sites": {"Ho1": {"Vzz_1e21_V_per_m2": null}, "Ho2": {"Vzz_1e21_V_per_m2": null}, "Ge": {"Vzz_1e21_V_per_m2": 9.84, "asymmetry": 0.2, "Vzz_axis": "along c", "isotope": "73Ge", "quadrupole_coupling_size_MHz": 46.7, "highest_NQR_line_MHz": 7.75}, "C": {"Vzz_1e21_V_per_m2": -1.18, "asymmetry": 0.0}}}, "ground_state": {"method": "r²SCAN", "program": "our DFT code", "energy_above_hull_meV_per_atom": 14, "magnetic_order_without_4f_moments": "none"}, "notes_on_the_results": {"notes": ["In 10²¹ V/m², Vzz comes out as −0.96 (asymmetry 0.00) at Ho1 and −13.5 (asymmetry 0.22) at Ho2. That isn't given as a value, since the 4f electrons are frozen as a round shell, which leaves out their own gradient.", "By Löwdin's projections, Ge's p orbital along the axis of Vzz holds 1.00 electrons, and the two across it 1.14 each on average. These counts move charge from anions to cations, so they compare only between sites with like neighbours, and to about 0.03 electron. In our tests an imbalance of under 0.2 electron followed the gradient poorly.", "At C, a coarser mesh of k-points may change the gradient by up to a quarter, or by 0.04 × 10²¹ V/m² where it is small."]}, "run_times": {"this_property": ["Our DFT code, r²SCAN single point with electric field gradients, 2 runs (18 atoms): 19 s (640 k-points) and 23 s (288 k-points) on 16 vCPUs (AMD EPYC).", "Our DFT code, r²SCAN single point (18 atoms, 288 k-points): 26 s on 16 vCPUs (AMD EPYC).", "Together these used 18 vCPU-minutes."]}}